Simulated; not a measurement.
{"formula": "Cu3CrS4", "space_group": "P-43m", "property": "electric field gradients and quadrupole couplings", "method": {"name": "r²SCAN", "program": "dft", "known_error": "In our tests on 74 crystals, none a known magnet or with a U, 83 quadrupole couplings lay typically 10% from the measured ones, but small ones can be far off, and in four salts with nearly degenerate d orbitals Fe's Mössbauer splittings were mostly 1.6 to 3 times too large."}, "notes": ["The gradients are for atoms at rest. Vzz is the tensor's principal value of largest size. A coupling is the size of eQVzz/h, for the isotope's tabulated quadrupole moment Q (Stone, IAEA, INDC(NDS)-0833, 2021).", "The gradients are those of the magnetic state, whose order, uneven filling of the orbitals or slight distortion can give a site a gradient or an asymmetry that the structure's symmetry forbids. Where it makes a site's atoms differ, the largest is given. An NQR line leaves out the hyperfine field of that order, which would split it.", "The remaining notes are on the crystal's structure and ground state.", "Without a U, r²SCAN can turn an insulating sulfide or selenide with moments into a metal, as r²SCAN did GaV₄S₈ in our tests, though most such metals had no gap in HSE06 either.", "r²SCAN can give a metal moments that are too large, or that the real one lacks, and can choose the wrong order."], "caution": "Some of these results are doubtful; see the notes after them.", "values": {"sites": {"Cu": {"Vzz_1e21_V_per_m2": -2.75, "asymmetry": 0.0, "Vzz_axis": "along ⟨100⟩", "isotope": "63Cu", "quadrupole_coupling_size_MHz": 14.7, "highest_NQR_line_MHz": 7.33}, "Cr": {"Vzz_1e21_V_per_m2": 0.0}, "S": {"Vzz_1e21_V_per_m2": -0.32, "asymmetry": 0.0, "isotope": "33S", "quadrupole_coupling_size_MHz": 0.542, "highest_NQR_line_MHz": 0.271}}}, "structure": {"cell": {"a": 5.382}, "sites": [["Cu", "3c", 0, 0.5, 0.5], ["Cr", "1b", 0.5, 0.5, 0.5], ["S", "4e", 0.2655, 0.2655, 0.2655]], "relaxed_in": "r²SCAN", "starting_structure": "a calculated one, made by putting other elements into a structure from the Materials Project or the Crystallography Open Database and relaxing it with the learned potential PET-OMat"}, "ground_state": {"method": "r²SCAN", "program": "dft", "energy_above_hull_meV_per_atom": 46, "magnetic_order": "ferromagnetic"}, "notes_on_the_results": {"notes": ["Among the atoms of Cu, Vzz lies along 3 different directions.", "By Löwdin's projections, Cu's d orbitals hold 9.69 electrons, and dxy + dx²−y² − (dxz + dyz)/2 − dz² is −0.01, with z along the axis of Vzz. These counts move charge from anions to cations, so they compare only between sites with like neighbours, and to about 0.03 electron. A positive imbalance makes Vzz more positive, but uneven p orbitals, which aren't counted, often outweigh it.", "At S, a coarser mesh of k-points may change the gradient by up to a quarter, or by 0.04 × 10²¹ V/m² where it is small."]}, "run_times": {"this_property": ["r²SCAN single point with electric field gradients (8 atoms, 2,916 k-points, spin-polarised): 49 s on 16 vCPUs (AMD EPYC).", "r²SCAN single point with electric field gradients (8 atoms, 1,372 k-points, spin-polarised): 80 s on 4 vCPUs (AMD EPYC).", "r²SCAN single point (8 atoms, 9×9×9 k-mesh, spin-polarised): 57 s on 4 vCPUs (AMD EPYC).", "Together these used 22 vCPU-minutes."]}}